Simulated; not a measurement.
{"formula": "Hf4GeC2S", "space_group": "P-6m2", "property": "relaxed structure and formation energy", "method": {"name": "r²SCAN", "program": "dft", "known_error": "On alloys and other crystals with few anions or none in our tests, it missed measured formation enthalpies by 0.05 eV per atom and volumes by 1.5% on average. Its competing phases and elements may have used any of our builds. Put on one zero, their energies agreed within 0.13 meV per atom in nine of ten, but about one magnetic run in fifty ended in another state."}, "notes": ["A learned potential took the relaxation's first steps, and DFT finished it. No distortion of lower symmetry was looked for, except any that an order of spins or orbitals brings, so the crystal may be unstable against one.", "The values with spin–orbit coupling rest on a further run, with no atom moved. All the others leave it out.", "The hull is built from a list of measured and predicted phases of these elements, in the same method. Most of those were relaxed by a learned potential and then loosely by DFT, which in a few left the potential's cell as it was.", "In our tests the cohesive energies of 22 transition metals missed by 0.4 eV per atom on average, and a compound carries its elements' errors in proportion.", "The states at the Fermi level are averaged over about 0.1 eV.", "A label such as Hf1 counts that element's sites, in the structure's order.", "Our list of phases has no other structure of this formula, so none was compared."], "values": {"formation_energy_eV_per_atom": -1.18, "energy_above_hull_meV_per_atom": 20, "cohesive_energy_eV_per_atom": 7.12, "band_gap_eV": 0.0, "states_at_fermi_level_per_eV_per_atom": 0.35, "unenhanced_sommerfeld_coefficient_mJ_per_K2_per_mol_of_atoms": 0.82, "density_g_per_cm3": 11.38, "volume_Å3_per_atom": 15.36, "magnetic_order": "none", "formation_energy_with_spin_orbit_eV_per_atom": -1.179, "band_gap_with_spin_orbit_eV": 0.0, "states_at_fermi_level_with_spin_orbit_per_eV_per_atom": 0.34, "dimensions_of_bonding": 3, "is_polar": false, "nearest_neighbours_Å": {"Hf–C": 2.28, "Hf–S": 2.64, "Hf–Ge": 2.86}, "neighbours": {"Hf1": "3 C at 2.28 Å, 3 S at 2.64 Å and 10 Hf (3 at 3.12, 6 at 3.34 and 1 at 3.62 Å) [HfC₃S₃ octahedron, angles 78 to 94°]", "Hf2": "3 C at 2.29 Å, 3 Ge at 2.86 Å and 9 Hf (3 at 3.12 and 6 at 3.34 Å)", "Ge": "6 Hf at 2.86 Å [distorted trigonal prism]", "C": "6 Hf (3 at 2.28 and 3 at 2.29 Å)", "S": "6 Hf at 2.64 Å"}, "shortest_distances_of_other_pairs_Å": {"Ge–Ge": 3.34}, "lowest_mixture_of_other_formulas": [{"formula": "Hf2CS", "space_group": "P6_3/mmc", "share_of_atoms": 0.5, "formation_energy_eV_per_atom": -1.489, "structure_is_from": "the Materials Project"}, {"formula": "Hf3GeC2", "space_group": "P6_3/mmc", "share_of_atoms": 0.375, "formation_energy_eV_per_atom": -0.984, "structure_is_by_analogy": true}, {"formula": "Hf5Ge4", "space_group": "Pnma", "share_of_atoms": 0.094, "formation_energy_eV_per_atom": -0.763, "structure_is_from": "the Materials Project"}, {"formula": "HfGe2", "space_group": "Cmcm", "share_of_atoms": 0.031, "formation_energy_eV_per_atom": -0.479, "structure_is_from": "the Materials Project"}], "energy_above_that_mixture_meV_per_atom": 20}, "structure": {"cell": {"a": 3.337, "c": 12.749}, "sites": [["Hf", "2g", 0, 0, 0.3579], ["Hf", "2h", "1/3", "2/3", 0.1657], ["Ge", "1a", 0, 0, 0], ["C", "2i", "2/3", "1/3", 0.2622], ["S", "1d", "1/3", "2/3", 0.5]], "relaxed_in": "r²SCAN", "before_relaxation": {"source": "a calculated one from the Open Quantum Materials Database", "space_group": "P-6m2", "cell": {"a": 3.335, "c": 12.842}, "sites": [["Hf", "2g", 0, 0, 0.3584], ["Hf", "2h", "1/3", "2/3", 0.1666], ["Ge", "1a", 0, 0, 0], ["C", "2i", "2/3", "1/3", 0.2621], ["S", "1d", "1/3", "2/3", 0.5]]}}, "notes_on_the_results": {"notes": ["Through its 3 C and 3 S, Hf1 shares a face with 1 Hf, edges with 9 Hf, and corners with 9 Hf (Hf–C/S–Hf 137 to 180°). Through its 3 C, Hf2 shares edges with 3 Hf, and corners with 9 Hf (Hf–C–Hf 94 to 180°). That count leaves out Ge.", "The formation energy is relative to hcp Hf, diamond Ge, graphite and orthorhombic S₈.", "No lower state came from starting with parallel spins. The first, coarse run had moments, which died in the relaxation."]}, "run_times": {"relaxation_and_ground_state": ["The learned potential PET-MAD, first guess at the structure, which DFT may not use (8 atoms): 17 s on 4 vCPUs (AMD EPYC).", "r²SCAN single point, 5 runs (8 atoms): from 9 s (363 k-points, spin-polarised, light settings) to 24 s (900 k-points) on 4 vCPUs (AMD EPYC), summing to 70 s.", "r²SCAN relaxation, 3 runs (8 atoms): from 11 s to 14 s (both of those: 363 k-points, spin-polarised, 5 steps) on 16 vCPUs (AMD EPYC), summing to 38 s.", "r²SCAN single point with band energies (8 atoms, 432 k-points, bands at 184 k-points): 35 s on 4 vCPUs (AMD EPYC).", "r²SCAN single point with density of states (8 atoms, 243 k-points, 1,944-point k-mesh for the density of states): 20 s on 4 vCPUs (AMD EPYC).", "r²SCAN+SOC single point with density of states (8 atoms, 243 k-points, 1,944-point k-mesh for the density of states): 22 s on 16 vCPUs (AMD EPYC).", "Together these used 25 vCPU-minutes."]}}